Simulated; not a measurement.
{"formula": "GdAuPb", "space_group": "F-43m", "property": "orbital make-up of the electronic states", "method": {"name": "r²SCAN, with Löwdin's projections of the states", "program": "our DFT code", "known_error": "In our tests on 61 crystals, our DFT code and VASP agreed within 0.05 eV on a centre and 1 point on a share nine times in ten, but another choice of orbitals often changes a share by 10 to 60% of itself, and typically moves a centre by 0.1 eV, or by 0.3 for an early metal's d and 0.7 for a metal's p."}, "notes": ["Our DFT code projects the states on free atoms' orbitals, made orthogonal by Löwdin's method, and our own script averages over energy, so counts and shares are approximate.", "A shell's centre is the mean energy of the middle 80% of its filled states, over all its element's atoms, and its marks are the means around their 10% and 90% points. Its count includes its share of the bonds, so a formally empty shell has one too.", "r²SCAN puts Gd's filled 4f states about 3 eV too high, and its empty ones too low.", "Energies are from the Fermi level, and states are counted down to −12 eV, or −17 for Gd 5d, Pb 6s and Pb 6p. A shell may have gaps between its marks, so its centre is a mean and needn't be a level. Weight in a distant band can pull a mark far out, and the centre too.", "Densities of states are of both spins, and are converged to about 5%, except beside narrow peaks and in dips. Those at the Fermi level are averaged over about 0.1 eV, so beside a steep edge they take in its tail.", "The rest of the states lies in shells that aren't named, such as most elements' outer s, or in no orbital, as between the atoms. Most metals' empty p shells aren't projected on, so their neighbours' counts and shares take in part of that weight.", "The d shell of Gd is wide enough to take in part of the neighbours' states, so its weight in the filled states and at the Fermi level can be too high.", "These states are calculated without spin–orbit coupling, which would split Au 5d, Gd 4f and Pb 6p.", "The remaining notes are on the crystal's structure and ground state.", "r²SCAN can choose the wrong magnetic order in a metal."], "structure": {"cell": {"a": 6.841}, "sites": [["Gd", "4a", 0, 0, 0], ["Au", "4c", 0.25, 0.25, 0.25], ["Pb", "4b", 0.5, 0.5, 0.5]], "relaxed_in": "r²SCAN", "starting_structure": "a measured one from the Crystallography Open Database"}, "values": {"filled_shells": {"Gd 5d": {"electrons_per_atom": 2.1, "centre_eV": -2.75, "lower_mark_eV": -7.2, "upper_mark_eV": -0.8}, "Gd 4f": {"electrons_per_atom": 7.1, "centre_eV": -6.0, "lower_mark_eV": -6.1, "upper_mark_eV": -5.7}, "Au 5d": {"electrons_per_atom": 9.5, "centre_eV": -5.36, "lower_mark_eV": -5.9, "upper_mark_eV": -4.7}, "Pb 6s": {"electrons_per_atom": 1.6, "centre_eV": -9.02, "lower_mark_eV": -9.9, "upper_mark_eV": -4.1}, "Pb 6p": {"electrons_per_atom": 3.0, "centre_eV": -2.48, "lower_mark_eV": -5.7, "upper_mark_eV": -1.0}}, "states_at_the_fermi_level_per_eV_per_atom": 0.022, "mean_states_per_eV_per_atom_in_ranges_from_the_fermi_level": {"−1.5 to 0 eV": 0.58, "−0.3 to 0 eV": 0.065, "0 to 0.3 eV": 0.059, "0 to 1.5 eV": 1.81}, "shares_at_the_fermi_level_percent": {"Gd 5d": 67, "Pb 6p": 19, "Gd 4f": 5, "Au 5d": 2, "the rest": 7}, "states_at_the_fermi_level_per_eV_per_atom_of_its_element": {"Gd 5d": 0.045, "Gd 4f": 0.003, "Au 5d": 0.001, "Pb 6s": 0.0, "Pb 6p": 0.013}}, "ground_state": {"method": "r²SCAN", "program": "our DFT code", "energy_above_hull_meV_per_atom": 0, "magnetic_order": "antiferromagnetic"}, "notes_on_the_results": {"notes": ["Within 1.5 eV of the Fermi level the density of states, per eV and atom and averaged over about 0.1 eV, is highest (9.09) at +1.15 eV. It stays above half of that from +1.07 to +1.28 eV. Within 1.5 eV of the Fermi level it is lowest (0.016) at +0.05 eV.", "The remaining notes are on the crystal's structure and ground state.", "Spin–orbit coupling takes the ground state's density of states at the Fermi level from 0.02 to 0.06 per eV per atom."]}, "run_times": {"this_property": ["Our DFT code, r²SCAN single point with density of states (6 atoms, 9×9×9 k-mesh, 16×16×16 k-mesh for the density of states, spin-polarised): 61 s on 16 vCPUs (AMD EPYC)."]}}